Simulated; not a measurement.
{"formula": "ScHfGa2", "space_group": "Amm2", "property": "electric field gradients and quadrupole couplings", "method": {"name": "r²SCAN", "program": "dft", "known_error": "In our tests on 74 crystals, 83 quadrupole couplings of various elements lay typically 10% from the measured ones, and within 25% four times in five, though small ones can be far off."}, "notes": ["The gradients are for atoms at rest. Vzz is the tensor's principal value of largest size. A coupling is the size of eQVzz/h, for the isotope's tabulated quadrupole moment Q (Stone, IAEA, INDC(NDS)-0833, 2021). A site's number counts its element's sites in the structure's order.", "Spin–orbit coupling is left out, which can move the gradients at and beside Hf. In our tests it moved some heavy elements' by next to nothing, and Bi's in Bi₂Se₃ by over half."], "caution": "Some of these results are doubtful; see the notes after them.", "structure": {"cell": {"a": 3.786, "b": 3.994, "c": 10.097}, "sites": [["Sc", "2a", 0, 0, 0], ["Hf", "2b", 0.5, 0, 0.2791], ["Ga", "2a", 0, 0, 0.7245], ["Ga", "2b", 0.5, 0, 0.5587]], "relaxed_in": "r²SCAN", "starting_structure": "a calculated one from the Alexandria database"}, "values": {"sites": {"Sc": {"Vzz_1e21_V_per_m2": 0.93, "asymmetry": 0.87, "isotope": "45Sc", "quadrupole_coupling_size_MHz": 4.94, "highest_NQR_line_MHz": 0.973}, "Hf": {"Vzz_1e21_V_per_m2": 4.34, "asymmetry": 0.54, "isotope": "177Hf", "quadrupole_coupling_size_MHz": 354, "highest_NQR_line_MHz": 73.5}, "Ga1": {"Vzz_1e21_V_per_m2": -3.65, "asymmetry": 0.33, "Vzz_axis": "along b", "isotope": "69Ga", "quadrupole_coupling_size_MHz": 15.1, "highest_NQR_line_MHz": 7.68}, "Ga2": {"Vzz_1e21_V_per_m2": 4.47, "asymmetry": 0.14, "Vzz_axis": "along a", "isotope": "69Ga", "quadrupole_coupling_size_MHz": 18.5, "highest_NQR_line_MHz": 9.28}}}, "ground_state": {"method": "r²SCAN", "program": "dft", "energy_above_hull_meV_per_atom": 24, "magnetic_order": "none"}, "notes_on_the_results": {"notes": ["By Löwdin's projections, Ga1's p orbital along the axis of Vzz holds 0.96 electrons, and the two across it 0.84 each on average; Ga2's p orbital along the axis of Vzz holds 0.76 electrons, and the two across it 0.93 each on average. These counts move charge from anions to cations, so they compare only between sites with like neighbours, and to about 0.03 electron. In our tests an imbalance of under 0.2 electron followed the gradient poorly.", "At Sc and Hf, a coarser mesh of k-points may change the gradient by up to a quarter, or by 0.04 × 10²¹ V/m² where it is small.", "Where the asymmetry is near 1, Vzz's sign and axis say little."]}, "run_times": {"this_property": ["r²SCAN single point with electric field gradients, 2 runs (4 atoms): 20 s (5,400 k-points) and 46 s (12,800 k-points) on 16 vCPUs (AMD EPYC).", "r²SCAN single point (4 atoms, 2,880 k-points): 55 s on 4 vCPUs (AMD EPYC).", "Together these used 21 vCPU-minutes."]}}